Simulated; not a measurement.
{"formula": "V2Co3Al", "space_group": "Cmmm", "property": "magnetocrystalline anisotropy and orbital moments", "method": {"name": "r²SCAN with spin–orbit coupling, in the projected form, by second variation, summed by tetrahedra", "program": "dft", "known_error": "On 20 ferromagnetic metals in our tests, given their measured structures and orders, it had the measured easy direction for 16 and the anisotropy constant within a factor of two for 10, but another order can reverse its sign. r²SCAN has no unique form for spins that can tilt. On 60 random magnets with small cells, in the DFT code but with smearing, older PAW data and coarser k-meshes, the spin–orbit part in its multicollinear form, which we trust less, differed from the projected form's by a median of 21%, and had the other sign for 6. In the projected form, second variation came within 10% of self-consistent runs for 56 of the 58 of those that had both."}, "notes": ["The anisotropy field is 2K/M, the magnetic hardness is √(K/μ₀M²), and the bound on the energy product is for a coercivity as large as that field.", "The anisotropy is for 0 K, and includes the dipolar energy. We haven't tested the orbital moments against measurements.", "An element's sites are numbered as they come in the structure.", "The remaining notes are on the crystal's structure and ground state.", "r²SCAN puts the magnetic metals Cr, Fe and Co too low in energy beside many of their compounds, so one that has been made can seem unstable, most of all where that element is among its competing phases.", "r²SCAN can give a metal moments that are too large, or that the real one lacks, and can choose the wrong order."], "structure": {"cell": {"a": 4.088, "b": 12.132, "c": 2.867}, "sites": [["V", "4i", 0, 0.3343, 0], ["Co", "2c", 0.5, 0, 0.5], ["Co", "4j", 0, 0.1705, 0.5], ["Al", "2a", 0, 0, 0]], "relaxed_in": "r²SCAN", "starting_structure": "a calculated one from the Alexandria database"}, "values": {"anisotropy_constant_MJ_per_m3": 0.036, "anisotropy_energy_meV_per_magnetic_atom": 0.0054, "easy_axis": "a", "hard_axis": "c", "direction_is_clear_of_the_k_point_error": true, "anisotropy_field_T": 0.14, "magnetic_hardness_parameter": 0.32, "bound_on_the_energy_product_kJ_per_m3": 57, "spin_magnetisation_T": 0.66, "orbital_moments_μB": {"spins along a": {"V": 0.002, "Co1": 0.029, "Co2": 0.032}, "spins along b": {"V": 0.001, "Co1": 0.019, "Co2": 0.038}}}, "ground_state": {"method": "r²SCAN", "program": "dft", "energy_above_hull_meV_per_atom": 55, "magnetic_order": "ferromagnetic"}, "notes_on_the_results": {"notes": ["Spin–orbit coupling is added to the collinear state by second variation. In r²SCAN the spin moments within atomic spheres are V 0.32, Co1 1.02, Co2 1.36, Al −0.04 μB. The magnetic atoms are taken to be those of Co1 and Co2.", "The easiest direction is a. Spins along b cost 0.0054 meV per magnetic atom more, and along c, the hardest, 0.0632. The barrier between the first two is K = 0.036 MJ/m³, to within about 0.006 from the k-points and how they are summed.", "In meV per magnetic atom, the energy along b less that along a is made of +0.0038 from spin–orbit coupling in second variation with smearing, +0.0000 from removing the smearing and +0.0015 from the dipolar fields between the atoms (without a sample's shape). Half the change in each element's spin–orbit energy is V +0.0005, Co +0.0027, Al −0.0001. That splits what two elements cause together equally between them, and would add up to the first part if second order were exact.", "Orbital moments are means over a site's atoms, projected on orthogonalised (Löwdin) atomic orbitals, in second variation, and positive where parallel to the atom's spin.", "The dipolar part is summed over the spin density of the run without spin–orbit coupling. It leaves out each atom's field on itself, taking an atom to be all the points that lie nearest to it. With touching spheres as the atoms, it would be +0.0013 meV per magnetic atom, in place of +0.0015.", "In its projected form, r²SCAN sees the spin density only along the direction that is being tested, so a tilt of the spins away from that direction has no exchange field.", "The finest k-mesh has 3,888 points. The directions' energies are summed on it by tetrahedra, which have no smearing but converge more slowly with the k-mesh. The density, the spin and orbital moments and the elements' shares have a Gaussian smearing of 0.1 eV. The PAW data and the cutoff, of 561 eV, are the defaults of the DFT code."]}, "run_times": {"this_property": ["r²SCAN single point (6 atoms, 486 k-points, spin-polarised): 19 s on 4 vCPUs (Intel Xeon).", "NumPy and SciPy, dipolar sum over the spin density: 3 s on 4 vCPUs (Intel Xeon).", "r²SCAN single point with force-theorem magnetic anisotropy, continued from the converged state (6 atoms, 486 k-points, 3,888-point k-mesh for the non-self-consistent bands, spin-polarised): 2.7 min on 4 vCPUs (Intel Xeon).", "Together these used 12 vCPU-minutes."]}}